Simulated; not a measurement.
{"formula": "KEuBr3", "space_group": "Cmcm", "property": "magnetic ordering temperature, exchange couplings and magnons", "method": {"name": "r²SCAN+U (U = 5.4 eV on Eu) linear response, with a classical Monte Carlo", "program": "The DFT code and UppASD 6.0.2", "known_error": "It gave 0.5 to 2.9 times the measured one, and came within a quarter for none."}, "notes": ["These values belong to the calculated collinear order, which may well not be the real one, and another order would have others.", "The spins are turned slightly, with all the electrons free to relax, and the energy is mapped on E = −Σ J e·e over pairs of unit vectors, so a positive J favours parallel spins.", "The model leaves out anisotropy, which can hold a collinear order against a small gain.", "The Curie–Weiss temperature is much rougher than an ordering temperature, and can have the wrong sign where couplings compete.", "A coupling's neighbours are the number of such pairs that an atom of its first site has, on average.", "With the same couplings, quantum spins S would have mean-field and Curie–Weiss temperatures (S + 1)/S times as large as these classical ones.", "The model leaves out the spins' dipolar energy, which matters where they order at a few kelvin.", "With a U the couplings and magnons may still be too strong. Classical spins order too low, which can hide that in the temperature.", "The remaining notes are on the crystal's structure and ground state.", "r²SCAN can make the volume of a compound of divalent Eu 5% too small.", "r²SCAN puts europium's filled 4f states too high, so the real gap may be much wider than r²SCAN's.", "r²SCAN+rVV10 can choose the wrong magnetic order, or give one to a crystal that really has none."], "caution": "Some of these results are doubtful; see the notes after them.", "structure": {"cell": {"a": 4.357, "b": 14.102, "c": 10.982}, "sites": [["K", "4c", 0, 0.2504, 0.25], ["Eu", "4a", 0, 0, 0], ["Br", "4c", 0, 0.9198, 0.25], ["Br", "8f", 0, 0.36, 0.562]], "relaxed_in": "r²SCAN+rVV10", "starting_structure": "a calculated one, made by putting other elements into a structure from the Materials Project or the Crystallography Open Database and relaxing it with the learned potential PET-OMat"}, "values": {"curie_temperature_K": null, "mean_field_temperature_K": null, "curie_weiss_temperature_K": 2.9, "model_keeps_the_order": false, "magnon_bandwidth_meV": null, "mean_spins_with_what_they_induce_μB": {"Eu": 7.0}, "chief_couplings": [{"pair": "Eu–Eu", "distance_Å": 4.36, "neighbours": 2, "J_meV": 0.4}, {"pair": "Eu–Eu", "distance_Å": 5.49, "neighbours": 2, "J_meV": -0.03}]}, "ground_state": {"method": "r²SCAN+rVV10", "program": "dft", "energy_above_hull_meV_per_atom": 25, "magnetic_order": "ferromagnetic", "kind_of_order_is_decided_in_this_method": false}, "notes_on_the_results": {"notes": ["Europium's couplings are weak, so they can be sensitive to the PAW data, to the U, and to the orbitals on which that acts, which here are orthogonalised pseudo-atomic ones.", "In this calculation it is an insulator.", "All of one atom's couplings add up to: Eu +0.74 meV. The model fades them out between 7 and 14 Å, and each sum is of the faded ones, though the chief couplings are given whole.", "Cooled in UppASD, the model ends in another collinear order, 0.06 meV per spin below this order. That gain is 14.4% of the cooled state's energy. In that state the Eu–Eu pairs at 5.49 Å that are parallel in this order have a mean cosine of −1.00, and the Eu–Eu pairs at 7.01 Å that are parallel in this order have a mean cosine of −1.00.", "In a classical Monte Carlo (UppASD) the cooled state orders at 0.97 K, against 3.3 K in mean field. Since that state isn't the collinear order that was calculated, neither of its temperatures is given as a value. In one direction its order has next to no stiffness, since its layers or chains are hardly coupled or since couplings cancel, and a lone layer or chain of such spins never quite orders. So the Monte Carlo's figure is only an estimate: the temperature at which the order spreads across the finite sample that was simulated, or across one of its layers. Whether and where the real crystal orders would depend on its anisotropy and on quantum fluctuations, which are left out.", "The response is on a k-mesh of 81 points, with a smearing of 0.05 eV.", "The remaining notes are on the crystal's structure and ground state.", "Learned potentials relaxed some other structures of this formula and put them higher, and DFT didn't calculate them, so one may still be lower.", "The magnetic order is undecided, since the lowest states are too close to rank with confidence.", "The gap depends on the order: in r²SCAN+rVV10 and on the same k-points, another state, with opposed spins and no net moment, has a gap that is 0.11 eV wider."]}, "run_times": {"this_property": ["r²SCAN+U single point (10 atoms, 48 k-points, spin-polarised, light settings): 10 s on 4 vCPUs (AMD EPYC).", "r²SCAN+U single point with exchange couplings (10 atoms, 81 k-points, spin-polarised): 5.3 min on 4 vCPUs (Intel Xeon).", "UppASD, classical Heisenberg Monte Carlo temperature scan with the model's ground state (2 spins and 58 couplings per cell, supercells of some thousands of spins): 3.4 min on 2 vCPUs (Intel Xeon).", "Together these used 28 vCPU-minutes."]}}